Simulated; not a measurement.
{"formula": "Sr(OH)2", "space_group": "Pnma", "property": "point defect", "of": {"defect": "Li on Sr's site"}, "method": {"name": "DD-RSH-CAM supercell at one k-point, with the atoms held where r²SCAN left them after a search in PBEsol, and corrected for its size", "program": "VASP 6.6.1, with our DFT code for the band gap and the permittivities, and pydefect 0.10.1 for the correction", "known_error": "Four deep acceptors' levels were 0.4 to 1.2 eV deeper than measured."}, "notes": ["Charges from +1 to −1 were calculated, in a supercell of 80 atoms whose images lie 9.9 Å apart. There, at one mean-value k-point, away from Γ, VASP relaxed eight defect structures with PBEsol, and then, with r²SCAN, the best at each charge that the defect held. A relaxation stops, often at its first step in the second functional, once it is predicted to gain under 4 meV more in the first or 8 meV in the second, and that gain is counted. One that runs out of steps may have up to 50 meV left. The size correction (after Kumagai and Oba) uses a static permittivity of 8.8 to 9.6 by axis.", "Only the nearest neighbours are listed, so longer bonds may be left out.", "In our tests on nine oxides of Zn, Cd or main-group metals, DD-RSH-CAM's gap was always wider than the measured one, by 0.7 eV on average. So this gap may be too wide, and levels may lie nearer one edge or both than is given.", "The remaining notes are on the crystal's structure and ground state.", "The gap in r²SCAN is typically 20 to 30% too narrow, by our tests."], "caution": "Some of these results are doubtful; see the notes after them.", "values": {"host_band_gap_eV": 8.56, "stable_charges": [0, -1], "further_charges_may_be_stable": true, "transition_levels": [{"charges": "0/-1", "above_valence_band_eV": 3.04, "below_conduction_band_eV": 5.52}]}, "structure": {"cell": {"a": 9.833, "b": 3.915, "c": 6.041}, "sites": [["Sr", "4c", 0.1602, 0.25, 0.102], ["O", "4c", 0.3737, 0.25, 0.8706], ["O", "4c", 0.3939, 0.25, 0.3473], ["H", "4c", 0.4093, 0.25, 0.1885], ["H", "4c", 0.4717, 0.25, 0.8718]], "relaxed_in": "r²SCAN", "starting_structure": "a calculated one from the Materials Project"}, "ground_state": {"method": "r²SCAN", "program": "our DFT code", "energy_above_hull_meV_per_atom": 0, "magnetic_order": "none"}, "notes_on_the_results": {"notes": ["VASP then ran DD-RSH-CAM on two of the defect's structures and on the perfect cell, with the atoms held. Those are the states that were stable in r²SCAN or might become so, and the hybrid hasn't tested any other charge. The valence-band top is the perfect cell's highest level, moved by r²SCAN's step from its k-point to the true top, and the gap of 8.6 eV is DD-RSH-CAM's by our DFT code. DD-RSH-CAM's share of exact exchange falls from 100% at short range to 38% at long range, which is the inverse of the crystal's electronic permittivity, and is half way between at 0.4 Å.", "As the Fermi level rises through the gap, the defect's charge goes from 0 to −1. (0/−1) lies 3.04 eV above the valence-band top and 5.52 eV below the conduction-band bottom. No positive state was found to be stable in the gap (but no starting structure put a second hole into the first one's distortion).", "Counting from the valence-band top, the study from r²SCAN's energies, in HSE06's gap of 5.9 eV, has (0/−1) at 1.82 eV. That puts (0/−1) 4.09 eV below HSE06's conduction-band bottom. That study's energy at a charge of 0 isn't plain r²SCAN's, whose self-interaction tends to spread a carrier. The trapped hole's energy is taken from its orbital, as calculated in the same structure without that carrier.", "At a charge of −1, it has 3 O at 1.93 to 1.98 Å and 1 H at 2.59 Å, where Sr had 4 H at 2.50 to 2.86 Å and 7 O at 2.52 to 2.73 Å (of which 4 O are now 3.02 to 3.71 Å away and 3 H are now 3.26 to 3.29 Å away), and lies 1.0 Å off the site. At a charge of 0, with one unpaired electron and 95% of the atoms' spin on one O, it has 4 O at 1.91 to 2.75 Å and 2 H at 2.63 Å, where Sr had 4 H at 2.50 to 2.86 Å and 7 O at 2.52 to 2.73 Å (of which 3 O are now 3.09 to 3.64 Å away and 2 H are now 3.08 to 3.45 Å away), and lies 1.0 Å off the site, and one H atom has moved 1.1 Å towards the defect's site.", "At a charge of 0, DD-RSH-CAM leaves a force of 1.1 eV/Å, net of any in the perfect cell, on an atom, so that state might gain up to some tenths of an eV by relaxing. With self-interaction taken out, the study in r²SCAN traps a hole 1.82 eV from the valence-band top, at a charge of 0. Methods can differ by half an eV or more on such a carrier, even on one structure.", "The remaining notes are on the crystal's structure and ground state.", "An estimate puts this formula's other structure higher. It rests on a stored DFT result in ABINIT's r²SCAN, shifted by a fit to the scale of our DFT code's r²SCAN. Only the shift depends on a structure that a learned potential relaxed."]}, "run_times": {"this_property": ["Our DFT code, r²SCAN DFPT permittivity and Born charges with their ground state (20 atoms, 40 k-points, further k-points of its own for the field's response): 13 s on 16 vCPUs (AMD EPYC).", "Our DFT code, RPA@r²SCAN dielectric matrix at one q-point with its ground state (20 atoms, 4 k-points, 970 empty bands, 150 eV screening cutoff): 23 s on 16 vCPUs (Intel Xeon).", "Our DFT code, DD-RSH-CAM single point (20 atoms, 30 k-points): 45 s on 16 vCPUs (Intel Xeon).", "Our DFT code, DD-RSH-CAM's screened stand-in single point with band energies (20 atoms, 30 k-points, bands at 2 k-points): 48 s on 16 vCPUs (Intel Xeon).", "Our DFT code, r²SCAN single point (20 atoms, 40 k-points): 6 s on 4 vCPUs (Intel Xeon).", "Our DFT code, HSE06 single point with band energies (20 atoms, 30 k-points, bands at 2 k-points): 36 s on 16 vCPUs (AMD EPYC).", "Our DFT code, r²SCAN single point with band energies (20 atoms, 96 k-points, bands at 4 k-points): 15 s on 4 vCPUs (Intel Xeon).", "Our DFT code, r²SCAN DFPT Γ-point phonons, permittivity and Born charges with their ground state (20 atoms, 40 k-points, further k-points of its own for the field's response): 32 s on 16 vCPUs (AMD EPYC).", "pydefect, finite-size charge corrections, 19 runs: 1 to 5 s each on 4 vCPUs, summing to 50 s.", "Its runs, timed or not, include those on the perfect crystal, and the semilocal search for the defect's structures."]}}